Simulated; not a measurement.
{"formula": "Hf12TiAl3", "space_group": "P4/mmm", "property": "optical response and colour of a metal", "method": {"name": "r²SCAN", "program": "dft", "known_error": "In our tests on 21 metals, its reflectance near 633 nm missed the measured one by 4 percentage points in the median, but by 19 to 28 in copper, TiN and AuAl₂, and in an earlier test by 38 in VN."}, "notes": ["The spectrum is that of independent particles, without local fields or spin–orbit coupling. The free electrons' damping isn't calculated, but taken as 0.1 eV. The transitions between bands are smeared by 0.1 eV, and their lifetimes, which would smooth peaks and dips, are left out.", "A reflectance is a flat surface's at normal incidence, and the colour is that of its mirror reflection in daylight. They and ε are means over polarisations. The film is free-standing and has that mean ε, and the sunlight is AM1.5G. The sphere is far smaller than the wavelength, and a value for a range is a mean over photon energy.", "The lowest plasmon is taken as the first energy at which ε₁ rises through zero with an ε₂ under 2, or under 5 if that zero is sharp. The strongest peak of energy loss can lie far higher. Over 8 eV ε₁ often grazes zero, so the plasmon can be many eV wide, and another zero could have counted. Its energy hasn't been tested against measurement."], "structure": {"cell": {"a": 4.341, "c": 17.372}, "sites": [["Hf", "1a", 0, 0, 0], ["Hf", "1b", 0, 0, 0.5], ["Hf", "2g", 0, 0, 0.2535], ["Hf", "4i", 0, 0.5, 0.1267], ["Hf", "4i", 0, 0.5, 0.3765], ["Ti", "1c", 0.5, 0.5, 0], ["Al", "1d", 0.5, 0.5, 0.5], ["Al", "2h", 0.5, 0.5, 0.2517]], "relaxed_in": "r²SCAN", "starting_structure": "a calculated one from the Alexandria database"}, "values": {"unscreened_plasma_energy_of_free_electrons_eV": 2.54, "least_unscreened_plasma_energy_over_polarisations_eV": 2.15, "polarisation_of_plasmon_and_onset": "across c", "lowest_plasmon_eV": 17.28, "interband_onset_eV": null, "reflectance_percent": {"450 nm": 56, "550 nm": 58, "633 nm": 59, "650 nm": 60}, "permittivity_at_633_nm": {"ε1": -3.7, "ε2": 24}, "interband_ε2": {"0.5 eV": 83, "0.75 eV": 63, "1 eV": 51, "1.25 eV": 44, "1.5 eV": 32, "2 eV": 23, "3 eV": 13, "5 eV": 7.9}, "plasmonic_quality_−ε1/ε2_at_633_nm": 0.16, "colour_CIELAB": {"L*": 81, "a*": 0, "b*": 2, "C*": 2}, "sunlight_absorbed_by_an_opaque_piece_percent": 38, "daylight_through_a_10_nm_film_percent": 20, "width_of_hyperbolic_range_eV": 0.0, "absorption_of_a_small_sphere_in_water_um2_per_um3": {"400 to 700 nm": 15, "700 to 1350 nm": 4.0}, "mean_interband_ε2_from_800_to_2500_nm": 53}, "ground_state": {"method": "r²SCAN", "program": "dft", "energy_above_hull_meV_per_atom": 42, "magnetic_order": "none"}, "notes_on_the_results": {"notes": ["The free electrons' plasma energy is 2.54 eV (2.7 across c and 2.1 along c). The plasmon is given for light polarised across c, where the crystal conducts best. That polarisation's ε₁ first rises through zero at 0.35 eV, but with an ε₂ of 101 that is too damped to count as a plasmon. The lowest zero that is sharp, or has little loss, is the plasmon at 17.28 eV.", "Up to 8 eV, the mean ε₂ of the transitions between bands has a local peak of 7.9 at 7.6 eV. For light polarised across c, the ε₂ of the transitions between bands is already over 1 at 0.3 eV, the lowest energy that is looked at, so no onset is given. A clear window, in which it stays under 1 just above the plasmon, is looked for only where the plasmon lies under 5 eV.", "At 633 nm, depending on the polarisation, it reflects 61% across c and 56% along c, a contrast of 4 points by the unrounded values.", "The absorption of a small sphere of it in water has no strong, clear peak between 0.5 and 5 eV, but rises to 68 μm² per μm³ by 5 eV. The sphere's plasmon needs ε₁ near −3.5 and a small ε₂.", "From 7.09 eV to 7.47 eV, ε₁ is negative for one polarisation and positive for another, and that is the widest of several such stretches. But to count as hyperbolic it has to be larger in size than ε₂ in both, and no such range is 0.05 eV wide. Within that stretch it comes nearest at 7.24 eV, where ε is 0.57 + 5.4i across c and −0.56 + 5.5i along c."]}, "run_times": {"this_property": ["r²SCAN single point with independent-particle optics (16 atoms, 196 k-points, 98-point k-mesh for the optics, 328 bands, k·p interpolation between the k-points): 4.3 min on 4 vCPUs (Intel Xeon)."]}}